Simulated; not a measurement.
{"formula": "Rb5TlI6", "space_group": "C2/m", "property": "refractive index and optical absorption", "method": {"name": "r²SCAN+rVV10 by independent particles, moved to HSE06's gap, without excitons, local fields, phonons or spin–orbit coupling", "program": "dft", "known_error": "In our tests on 54 crystals with direct gaps over 1.2 eV, it missed the refractive index measured below the gap by 3% on average, while Abbe numbers were about a quarter too high, and absorption near the edge was often only half the measured."}, "notes": ["If p, d or f levels of Tl and I form a band edge, spin–orbit coupling mixes them, which can shrink the spread between polarisations.", "The onsets share the error of HSE06's gap. In our tests on ten halides of Tl or Pb, HSE06 without spin–orbit coupling missed the measured gap by 0.3 eV on average, either way.", "In our tests on five halides of Tl or Pb, HSE06's gap with the coupling was 0.4 to 1.0 eV narrower than the measured one.", "Coordinates of k are in the reciprocal axes of the conventional cell.", "The remaining notes are on the crystal's structure and ground state.", "Without spin–orbit coupling, the gap in r²SCAN+rVV10 of a halide of Tl or Pb is typically about 10% too narrow.", "With spin–orbit coupling a gap in r²SCAN+rVV10 is usually too narrow, so it needn't be nearer the real one than the gap without."], "caution": "Some of these results are doubtful; see the notes after them.", "values": {"refractive_index_at_long_wavelengths": 1.8, "electronic_permittivity": 3.23, "refractive_index_at_589_nm": 1.85, "birefringence_at_long_wavelengths": 0.001, "birefringence_at_589_nm": 0.001, "abbe_number": 21, "onset_of_direct_absorption_at_1_per_μm_eV": 4.75, "onset_above_band_gap_eV": 0.03, "onset_of_direct_absorption_at_10_per_μm_eV": 4.89, "direct_absorption_at_589_nm_per_μm": 0, "efficiency_of_an_ideal_solar_cell_0.5_μm_thick_by_direct_absorption_percent": 0.0}, "structure": {"cell": {"a": 8.87, "b": 15.367, "c": 8.872, "beta": 109.48}, "sites": [["Rb", "2a", 0, 0, 0], ["Rb", "4g", 0, 0.3317, 0], ["Rb", "4h", 0, 0.1662, 0.5], ["Tl", "2d", 0, 0.5, 0.5], ["I", "4i", 0.2563, 0, 0.7465], ["I", "8j", 0.2448, 0.3368, 0.7454]], "relaxed_in": "r²SCAN+rVV10", "starting_structure": "a calculated one from the Alexandria database"}, "ground_state": {"method": "r²SCAN+rVV10", "program": "dft", "energy_above_hull_meV_per_atom": 6, "magnetic_order": "none"}, "notes_on_the_results": {"notes": ["Every transition is moved up by 0.42 eV, which makes the least direct gap 4.72 eV, as in HSE06. That is also its band gap.", "The transition across r²SCAN+rVV10's least direct gap, at the zone-boundary point k = (0, 0, 0.5), is allowed: its Kane energy 2|p|²/m is 1.28 eV, as a mean over polarisations.", "Some polarisation reaches 1 per μm at 4.72 eV, and at 4.86 eV all of them do, a spread of 0.13 eV. The first polarisation lies perpendicular to the ab plane and the last along b, 90° apart.", "Up to 12 eV, the mean ε₂, smoothed by 0.1 eV, has peaks of 6.5 at 5.8 eV, 4.0 at 7.7 eV and 4.0 at 9.0 eV.", "Spin–orbit coupling, which is left out, narrows the least direct gap by 0.46 eV, and may move the onsets by as much."]}, "run_times": {"this_property": ["HSE06 single point with band energies (12 atoms, 12 k-points, bands at 5 k-points): 43 s on 16 vCPUs (Intel Xeon).", "r²SCAN+rVV10 single point with independent-particle optics (12 atoms, 36 k-points, 173 bands, k·p interpolation between the k-points): 3.1 min on 4 vCPUs (Intel Xeon).", "r²SCAN+rVV10 single point with independent-particle optics (12 atoms, 36 k-points, 1 k-point for the optics, 41 empty bands): 91 s on 4 vCPUs (Intel Xeon).", "Together these used 30 vCPU-minutes."]}}